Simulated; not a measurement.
{"formula": "Ca3Rh4Al12", "space_group": "P6_3/mmc", "property": "surface energy and work function", "of": {"face": "(1 0 -1 0)", "terminations": ["half a plane of Ca, with 4 Al at 0.24 Å beneath it as cut", "half a plane of Ca, with 4 Al at 1.03 Å beneath it as cut"]}, "method": {"name": "r²SCAN on a slab", "program": "dft", "known_error": "In our r²SCAN tests, work functions were 0.2 eV too low on average and up to 0.7 (37 faces of 16 crystals), and five elements' mean surface energies within 21% of measurement; compounds' are untested."}, "notes": ["The surface stress is rough: in our test on one face of a metal, it went from 0.8 to 1.9 N/m with the mesh and the thickness.", "The cut leaves half of one plane on each side, and a face that ends in a whole plane can have very different values.", "The cut breaks 21.5 Al–Al (2.72 to 2.96 Å), 19.1 Ca–Al (2.96 to 3.21 Å), 9.5 Rh–Al (2.55 to 2.69 Å), 4.8 Ca–Rh (3.35 Å) and 2.4 Ca–Ca (3.69 Å) bonds per nm², for the two new faces together.", "The slab's two sides differ, so its energy and stress are their means, and any pair of numbers is in the order of the terminations.", "The slab is bare and stoichiometric. A learned potential (PET-OMat) chose its cut and starting positions, from which r²SCAN relaxed it, with its middle held. A reconstruction may have been missed, and no other thickness was tried."], "values": {"mean_surface_energy_J_per_m2": 1.34, "work_function_eV": [3.35, 2.94], "mean_tensile_surface_stress_averaged_over_directions_N_per_m": 1.6, "outer_atoms_move_out_from_slab_middle_A": [{"Ca": 0.04}, {"Ca": -0.1}]}, "structure": {"cell": {"a": 8.819, "c": 9.505}, "sites": [["Ca", "6h", 0.1938, 0.3876, 0.25], ["Rh", "2a", 0, 0, 0], ["Rh", "6g", 0.5, 0, 0], ["Al", "2b", 0, 0, 0.25], ["Al", "4f", "1/3", "2/3", -0.0023], ["Al", "6h", 0.5612, 0.1224, 0.25], ["Al", "12k", 0.1619, 0.3238, 0.5793]], "relaxed_in": "r²SCAN", "starting_structure": "a measured one from the Crystallography Open Database", "slab": {"atoms": 76, "thickness_A": 15.3, "surface_cell": {"a": 8.82, "b": 9.51, "gamma": 90.0}}}, "ground_state": {"method": "r²SCAN", "program": "dft", "energy_above_hull_meV_per_atom": 0, "magnetic_order": "none"}, "notes_on_the_results": {"notes": ["Another cut of this face gives 1.38 J/m², as the mean of its two sides."]}, "run_times": {"this_property": ["The learned potential PET-OMat, first guess at the structure, which DFT may not use (38 atoms): 9 s on 4 vCPUs (AMD EPYC).", "The learned potential PET-OMat, screening and relaxations of candidate slabs, 4 runs: from 82 s (at most 112 atoms, 1 face) to 5.1 min (at most 200 atoms, 9 faces) on 16 vCPUs (AMD EPYC), summing to 9.8 min.", "r²SCAN relaxation in a fixed cell, 5 runs (76 atoms, cell with vacuum, 5 steps): from 72 s (20 k-points) to 2.0 min (15 k-points) on 16 vCPUs, summing to 8.5 min.", "r²SCAN single point, 8 runs: from 21 s (38 atoms, 7×7×7 k-mesh) to 2.6 min (76 atoms, 49 k-points, cell with vacuum) on 16 vCPUs (AMD EPYC), summing to 11 min.", "Together these used 7.8 vCPU-hours.", "These runs were for 5 cuts of its faces together."]}}